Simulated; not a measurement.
{"formula": "BaPd3Bi2", "space_group": "C2/m", "property": "orbital make-up of the electronic states", "method": {"name": "r²SCAN, with Löwdin's projections of the states", "program": "our DFT code", "known_error": "In our tests on 61 crystals, our DFT code and VASP agreed within 0.05 eV on a centre and 1 point on a share nine times in ten, but another choice of orbitals often changes a share by 10 to 60% of itself, and typically moves a centre by 0.1 eV, or by 0.3 for an early metal's d and 0.7 for a metal's p."}, "notes": ["Our DFT code projects the states on free atoms' orbitals, made orthogonal by Löwdin's method, and our own script averages over energy, so counts and shares are approximate.", "A shell's centre is the mean energy of the middle 80% of its filled states, over all its element's atoms, and its marks are the means around their 10% and 90% points. Its count includes its share of the bonds, so a formally empty shell has one too.", "Energies are from the Fermi level, and states are counted down to −12 eV, or −17 for Ba 5p, Bi 6s and Bi 6p. A shell may have gaps between its marks, so its centre is a mean and needn't be a level. Weight in a distant band can pull a mark far out, and the centre too.", "Densities of states are of both spins, and are converged to about 5%, except beside narrow peaks and in dips. Those at the Fermi level are averaged over about 0.1 eV, so beside a steep edge they take in its tail.", "The rest of the states lies in shells that aren't named, such as most elements' outer s, or in no orbital, as between the atoms. Most metals' empty p shells aren't projected on, so their neighbours' counts and shares take in part of that weight.", "The empty d shell of Ba is projected on for the shares, and not for the counts.", "The d shell of Ba is wide enough to take in part of the neighbours' states, so its weight at the Fermi level can be too high.", "These states are calculated without spin–orbit coupling, which would split Ba 5p and Bi 6p."], "values": {"filled_shells": {"Ba 5p": {"electrons_per_atom": 6.0, "centre_eV": -13.62, "lower_mark_eV": -13.8, "upper_mark_eV": -12.9}, "Pd 4d": {"electrons_per_atom": 9.4, "centre_eV": -2.63, "lower_mark_eV": -4.0, "upper_mark_eV": -1.3}, "Bi 6s": {"electrons_per_atom": 1.8, "centre_eV": -11.13, "lower_mark_eV": -12.2, "upper_mark_eV": -6.1}, "Bi 6p": {"electrons_per_atom": 3.6, "centre_eV": -2.96, "lower_mark_eV": -5.0, "upper_mark_eV": -0.5}}, "states_at_the_fermi_level_per_eV_per_atom": 0.49, "mean_states_per_eV_per_atom_in_ranges_from_the_fermi_level": {"−1.5 to 0 eV": 0.7, "−0.3 to 0 eV": 0.54, "0 to 0.3 eV": 0.46, "0 to 1.5 eV": 0.38}, "shares_at_the_fermi_level_percent": {"Bi 6p": 40, "Pd 4d": 37, "Ba 5d": 13, "Bi 6s": 2, "the rest": 8}, "states_at_the_fermi_level_per_eV_per_atom_of_its_element": {"Ba 5d": 0.37, "Pd 4d": 0.36, "Bi 6s": 0.031, "Bi 6p": 0.59}}, "structure": {"cell": {"a": 17.974, "b": 4.603, "c": 10.982, "beta": 106.27}, "sites": [["Ba", "2a", 0, 0, 0], ["Ba", "4i", 0.157, 0, 0.705], ["Pd", "2d", 0, 0.5, 0.5], ["Pd", "4i", 0.0484, 0, 0.3706], ["Pd", "4i", 0.201, 0, 0.3518], ["Pd", "4i", 0.346, 0, 0.0478], ["Pd", "4i", 0.3639, 0, 0.8032], ["Bi", "4i", 0.203, 0, 0.0989], ["Bi", "4i", 0.3449, 0, 0.5434], ["Bi", "4i", 0.4848, 0, 0.2396]], "relaxed_in": "r²SCAN", "starting_structure": "a calculated one from the Alexandria database"}, "ground_state": {"method": "r²SCAN", "program": "our DFT code", "energy_above_hull_meV_per_atom": 24, "magnetic_order": "none"}, "notes_on_the_results": {"notes": ["Within 1.5 eV of the Fermi level the density of states, per eV and atom and averaged over about 0.1 eV, is highest (1.19) at the lower end of that range. Within 1.5 eV of the Fermi level it is lowest (0.32) at +0.70 eV."]}, "run_times": {"this_property": ["Our DFT code, r²SCAN single point with density of states, 2 runs (18 atoms, 256 k-points, 1,575-point k-mesh for the density of states): 2.9 to 3.5 min each on 16 vCPUs (AMD EPYC).", "Of these, the runs added for the analysis of the shells (methods run: r²SCAN) used 47 vCPU-minutes.", "Of these, the runs added for the analysis of the Fermi level (methods run: r²SCAN) used 55 vCPU-minutes.", "A calculation may also rest on runs that weren't added for it."]}}